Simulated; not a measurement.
{"formula": "GdAl22O34", "space_group": "P-1", "property": "relaxed structure and formation energy", "method": {"name": "r²SCAN", "program": "dft", "known_error": "On oxides and halides in our tests, it missed measured formation enthalpies by 0.07 eV per atom and volumes by 1% on average. Its competing phases and elements may have used any of our builds. Put on one zero, their energies agreed within 0.13 meV per atom in nine of ten, but about one magnetic run in fifty ended in another state."}, "notes": ["A learned potential took the relaxation's first steps, and DFT finished it. No distortion of lower symmetry was looked for, except any that an order of spins or orbitals brings, so the crystal may be unstable against one.", "The hull is built from a list of measured and predicted phases of these elements, in the same method. Most of those were relaxed by a learned potential and then loosely by DFT, which in a few left the potential's cell as it was.", "A label such as Al1 counts that element's sites, in the structure's order.", "The formation energy is relative to ferromagnetic hcp Gd, fcc Al and O₂ molecules.", "r²SCAN can choose the wrong magnetic order, or give one to a crystal that really has none."], "caution": "Some of these results are doubtful; see the notes after them.", "values": {"formation_energy_eV_per_atom": -3.253, "energy_above_hull_meV_per_atom": 62, "cohesive_energy_eV_per_atom": 6.4, "band_gap_eV": 0.31, "density_g_per_cm3": 3.53, "volume_Å3_per_atom": 10.69, "magnetic_order": "antiferromagnetic", "kind_of_order_is_decided_in_this_method": true, "net_moment_μB_per_formula_unit": 0.0, "dimensions_of_bonding": 3, "is_polar": false, "nearest_neighbours_Å": {"Al–O": 1.72, "Gd–O": 2.38}, "neighbours": {"Gd": "8 O (2 at 2.38, 4 at 2.81 and 2 at 2.82 Å, the nearest two 180° apart)", "Al1, Al2 and Al6": "6 O at 1.83 to 1.98 Å [AlO₆ octahedron, angles 83 to 95°]", "Al3 and Al12": "4 O at 1.79 to 1.81 Å [AlO₄ tetrahedron, angles 106 to 113°]", "Al4, Al5, Al9, Al10 and Al11": "6 O at 1.80 to 2.07 Å [AlO₆ octahedron, uneven bonds, angles 80 to 103°]", "Al7 and Al8": "4 O at 1.72 to 1.80 Å [AlO₄ tetrahedron, angles 99 to 125°]", "O1, O2, O7, O9, O10, O11, O16 and O17": "4 Al at 1.79 to 2.07 Å", "O3, O6, O13, O14 and O15": "3 Al at 1.75 to 1.83 Å", "O4, O5 and O12": "3 Al at 1.79 to 1.84 Å and 1 Gd at 2.81 to 2.82 Å", "O8": "2 Al at 1.72 Å (151° apart) and 1 Gd at 2.38 Å"}, "shortest_distances_of_other_pairs_Å": {"Al–Al": 2.78, "Gd–Al": 3.27}, "lowest_mixture_of_other_formulas": [{"formula": "Al2O3", "space_group": "R-3c", "share_of_atoms": 0.887, "formation_energy_eV_per_atom": -3.308, "structure_is_from": "the Materials Project"}, {"formula": "Gd3Al5O12", "space_group": "Ia-3d", "share_of_atoms": 0.107, "formation_energy_eV_per_atom": -3.519, "structure_is_from": "the Materials Project"}, {"formula": "GdAl3", "space_group": "P6_3/mmc", "share_of_atoms": 0.006, "formation_energy_eV_per_atom": -0.454, "structure_is_from": "the Materials Project"}], "energy_above_that_mixture_meV_per_atom": 62}, "structure": {"cell": {"a": 5.592, "b": 9.711, "c": 11.664, "alpha": 97.9, "beta": 103.56, "gamma": 90.2}, "sites": [["Gd", "1a", 0, 0, 0], ["Al", "1b", 0, 0, 0.5], ["Al", "1h", 0.5, 0.5, 0.5], ["Al", "2i", 0.0243, 0.674, 0.5489], ["Al", "2i", 0.104, 0.2034, 0.718], ["Al", "2i", 0.1444, 0.5485, 0.2837], ["Al", "2i", 0.1543, 0.0509, 0.2946], ["Al", "2i", 0.1704, 0.7231, 0.8505], ["Al", "2i", 0.3298, 0.775, 0.1472], ["Al", "2i", 0.3533, 0.4511, 0.7168], ["Al", "2i", 0.3553, 0.9511, 0.7165], ["Al", "2i", 0.3966, 0.2979, 0.2855], ["Al", "2i", 0.4757, 0.8241, 0.4472], ["O", "2i", 0.0444, 0.8597, 0.5983], ["O", "2i", 0.055, 0.3508, 0.6126], ["O", "2i", 0.1116, 0.7027, 0.2106], ["O", "2i", 0.1121, 0.1963, 0.2076], ["O", "2i", 0.1321, 0.0442, 0.7882], ["O", "2i", 0.1418, 0.5464, 0.7925], ["O", "2i", 0.1878, 0.907, 0.4002], ["O", "2i", 0.2112, 0.7873, 0.9991], ["O", "2i", 0.2156, 0.4037, 0.3992], ["O", "2i", 0.2845, 0.0939, 0.604], ["O", "2i", 0.312, 0.5943, 0.5985], ["O", "2i", 0.3522, 0.9566, 0.2066], ["O", "2i", 0.3621, 0.4527, 0.2158], ["O", "2i", 0.3898, 0.2979, 0.794], ["O", "2i", 0.3891, 0.7967, 0.7874], ["O", "2i", 0.4481, 0.1482, 0.3913], ["O", "2i", 0.4529, 0.6402, 0.3996]], "relaxed_in": "r²SCAN", "before_relaxation": {"source": "a calculated one from the Materials Project", "space_group": "P-1", "cell": {"a": 5.647, "b": 9.812, "c": 11.785, "alpha": 98.09, "beta": 103.83, "gamma": 90.14}, "sites": [["Gd", "1a", 0, 0, 0], ["Al", "1b", 0, 0, 0.5], ["Al", "1h", 0.5, 0.5, 0.5], ["Al", "2i", 0.0246, 0.674, 0.5486], ["Al", "2i", 0.1074, 0.2044, 0.7185], ["Al", "2i", 0.1412, 0.5476, 0.2832], ["Al", "2i", 0.1516, 0.0501, 0.2946], ["Al", "2i", 0.1736, 0.7242, 0.8505], ["Al", "2i", 0.3256, 0.7738, 0.1474], ["Al", "2i", 0.3564, 0.4519, 0.7173], ["Al", "2i", 0.3583, 0.9517, 0.7171], ["Al", "2i", 0.3942, 0.2971, 0.2853], ["Al", "2i", 0.4752, 0.8239, 0.4474], ["O", "2i", 0.0458, 0.8599, 0.5985], ["O", "2i", 0.0567, 0.3513, 0.6131], ["O", "2i", 0.1071, 0.7013, 0.2098], ["O", "2i", 0.1093, 0.1948, 0.2069], ["O", "2i", 0.1359, 0.0456, 0.7887], ["O", "2i", 0.1457, 0.5474, 0.793], ["O", "2i", 0.1869, 0.9067, 0.4001], ["O", "2i", 0.2097, 0.7861, 0.9993], ["O", "2i", 0.2142, 0.4032, 0.3993], ["O", "2i", 0.2859, 0.0943, 0.6041], ["O", "2i", 0.3131, 0.595, 0.5986], ["O", "2i", 0.3485, 0.9559, 0.206], ["O", "2i", 0.3585, 0.4515, 0.2156], ["O", "2i", 0.3936, 0.2992, 0.7946], ["O", "2i", 0.3937, 0.7981, 0.7889], ["O", "2i", 0.4467, 0.1478, 0.3908], ["O", "2i", 0.4515, 0.64, 0.3996]]}}, "notes_on_the_results": {"notes": ["Through its 8 O, Gd shares faces with 2 Al, edges with 4 Al, and corners with 8 Al. Through its 4 to 6 O, each Al shares a face with 0 to 1 Gd, edges with 0 to 1 Gd and 0 to 6 Al, and corners with 0 to 2 Gd and 5 to 12 Al (Al–O–Al 120 to 151°).", "No other structure of this formula was found to lie lower.", "Whether the band gap is direct is left open, since the calculated cell, of 114 atoms, is nearly 4 copies of a smaller one, whose bands it folds together.", "In r²SCAN, a gap as narrow as this crystal's is often half the real one, or less."]}, "run_times": {"relaxation_and_ground_state": ["The learned potential PET-OMat, first guess at the structure, which DFT may not use (57 atoms): 20 s on 4 vCPUs (AMD EPYC).", "r²SCAN single point (57 atoms, 16 k-points, spin-polarised): 71 s on 4 vCPUs (AMD EPYC 9R14).", "r²SCAN single point, 11 runs (spin-polarised): from 32 s (57 atoms, 48 k-points, light settings) to 3.3 min (114 atoms, 48 k-points) on 16 vCPUs (AMD EPYC), summing to 11 min.", "r²SCAN single point (57 atoms, 162 k-points, spin-polarised): 7 s on one H100 GPU.", "r²SCAN relaxation, 2 runs (57 atoms, spin-polarised): 1.9 min (72 k-points, 2 steps) and 2.1 min (36 k-points, 6 steps) on 16 vCPUs (Intel Xeon).", "r²SCAN single point with band energies, 2 runs (114 atoms, 48 k-points, spin-polarised): 5.1 min (bands at 61 k-points) and 6.8 min (bands at 107 k-points) on 16 vCPUs (AMD EPYC).", "Together these used 7.3 vCPU-hours and 7 s of an H100."]}}